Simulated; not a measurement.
{"formula": "C16H12Cl2N2S3", "space_group": "C2/c", "property": "relaxed structure and formation energy", "method": {"name": "r²SCAN+rVV10", "program": "dft", "known_error": "On molecular and organic crystals with hydrogen in our tests, none with a Hubbard U, it put 14 formation energies 0.1 eV per atom below their measured enthalpies, and made volumes 5% too small, on average. Its competing phases and elements may have used any of our builds. Put on one zero, their energies agreed within 0.13 meV per atom in nine of ten, but about one magnetic run in fifty ended in another state."}, "notes": ["The hull is built from a list of measured and predicted phases of these elements, in the same method. Most of those were relaxed by a learned potential and then loosely by DFT, which in a few left the potential's cell as it was.", "The formation energy leaves out zero-point energy, which matters with so much hydrogen.", "The cohesive energy is relative to free atoms, and not to free molecules.", "An organic compound can lie far above the hull and still keep, since its bonds change only over high barriers.", "The groups are judged by their atoms' distances, and leave out bonds to metals.", "A label such as C1 counts that element's sites, in the structure's order.", "The formation energy is relative to graphite, H₂ molecules, N₂ molecules, orthorhombic S₈ and Cl₂ molecules.", "Our list of phases has no other structure of this formula, so none was compared.", "In a crystal of molecules, the gap in r²SCAN+rVV10 was typically 35 to 45% narrower than by G₀W₀ in our tests."], "values": {"formation_energy_eV_per_atom": 0.024, "energy_above_hull_meV_per_atom": 303, "cohesive_energy_eV_per_atom": 4.91, "band_gap_eV": 2.98, "gap_is_direct": false, "least_direct_gap_eV": 3.03, "density_g_per_cm3": 1.61, "volume_Å3_per_atom": 11.78, "magnetic_order": "none", "covalent_groups_of_non_metals_per_formula_unit": {"C16H12Cl2N2S3": 1}, "dimensions_of_bonding": 0, "is_polar": false, "nearest_neighbours_Å": {"C–H": 1.08, "C–N": 1.31, "C–C": 1.39, "C–S": 1.73, "C–Cl": 1.74}, "neighbours": {"C1": "1 N at 1.31 Å and 2 S at 1.73 and 1.74 Å", "C2": "2 H at 1.09 Å (108° apart), 1 C at 1.50 Å and 1 S at 1.82 Å (C–C–S 115°)", "C3": "3 C (2 at 1.40 and 1 at 1.50 Å)", "C4, C5, C7 and C8": "1 H at 1.08 Å and 2 C at 1.39 to 1.40 Å (C–C–C 119 to 120°)", "C6": "2 C at 1.39 Å (122° apart) and 1 Cl at 1.74 Å", "H1, H2, H3, H4, H5 and H6": "1 C at 1.08 to 1.09 Å", "N": "1 C at 1.31 Å and 1 N at 1.35 Å (C–N–N 113°)", "S1 and S2": "2 C at 1.73 to 1.82 Å (86 to 103° apart)", "Cl": "1 C at 1.74 Å"}, "lowest_mixture_of_other_formulas": [{"formula": "C", "share_of_atoms": 0.429}, {"formula": "NH4Cl", "space_group": "P-43m", "share_of_atoms": 0.343, "formation_energy_eV_per_atom": -0.706, "structure_is_from": "the Materials Project"}, {"formula": "CH4", "space_group": "I-43m", "share_of_atoms": 0.143, "formation_energy_eV_per_atom": -0.258, "structure_is_from": "the Materials Project"}, {"formula": "S", "share_of_atoms": 0.086}], "energy_above_that_mixture_meV_per_atom": 303}, "structure": {"cell": {"a": 17.132, "b": 5.58, "c": 17.258, "beta": 91.77}, "sites": [["C", "8f", 0.02, 0.0953, 0.3166], ["C", "8f", 0.0858, 0.228, 0.9221], ["C", "8f", 0.1672, 0.2291, 0.8922], ["C", "8f", 0.1799, 0.2494, 0.1596], ["C", "8f", 0.1894, 0.41, 0.8416], ["C", "8f", 0.2028, 0.4295, 0.1096], ["C", "8f", 0.2218, 0.0567, 0.9168], ["C", "8f", 0.2344, 0.0794, 0.1838], ["H", "8f", 0.0495, 0.3649, 0.8936], ["H", "8f", 0.0861, 0.2636, 0.9844], ["H", "8f", 0.1207, 0.2456, 0.1793], ["H", "8f", 0.1466, 0.4578, 0.3224], ["H", "8f", 0.2054, 0.0856, 0.4559], ["H", "8f", 0.2173, 0.0619, 0.7229], ["N", "8f", 0.0122, 0.3118, 0.2877], ["S", "4e", 0, 0.8676, 0.25], ["S", "8f", 0.0362, 0.0602, 0.4154], ["Cl", "8f", 0.1339, 0.3578, 0.5792]], "relaxed_in": "r²SCAN+rVV10", "before_relaxation": {"source": "a measured one from the Crystallography Open Database", "space_group": "C2/c", "cell": {"a": 17.2, "b": 5.66, "c": 17.524, "beta": 92.56}, "sites": [["C", "8f", 0.0187, 0.0905, 0.3159], ["C", "8f", 0.0845, 0.2289, 0.9206], ["C", "8f", 0.1661, 0.2277, 0.892], ["C", "8f", 0.1821, 0.2578, 0.1576], ["C", "8f", 0.1884, 0.4023, 0.8419], ["C", "8f", 0.205, 0.4318, 0.1081], ["C", "8f", 0.2202, 0.0583, 0.9173], ["C", "8f", 0.2357, 0.0903, 0.1826], ["H", "8f", 0.054, 0.3448, 0.8916], ["H", "8f", 0.0869, 0.2793, 0.9736], ["H", "8f", 0.1313, 0.2536, 0.1737], ["H", "8f", 0.1525, 0.485, 0.3245], ["H", "8f", 0.2061, 0.0599, 0.4508], ["H", "8f", 0.2211, 0.0278, 0.716], ["N", "8f", 0.0116, 0.3031, 0.2883], ["S", "4e", 0, 0.8662, 0.25], ["S", "8f", 0.0344, 0.0534, 0.4141], ["Cl", "8f", 0.1366, 0.3578, 0.5766]]}}, "measured": ["Measured at 113 K: a = 17.200 Å, b = 5.660 Å, c = 17.524 Å and β = 92.56° (Sun et al., Acta Crystallographica E, 2012; COD 2235020). The relaxed volume is 3.2% smaller. In the measured cell, the relaxed fractional coordinates put every atom but H within 0.08 Å of its measured place, and every H within 0.24 Å. A measured place of H is often rough, above all where it was found with X-rays, which hardly see H and put it too near the atom that it is bonded to."], "notes_on_the_results": {"notes": ["DFT reaches this structure both by itself and after a learned potential has taken the relaxation's first steps. No distortion of lower symmetry was looked for, except any that an order of spins or orbitals brings, so the crystal may be unstable against one.", "The strongest bonds, judged by their lengths, form separate C₁₆H₁₂N₂S₃Cl₂ groups, and the shortest contact between those is H–N at 2.39 Å. Between atoms other than H it is N–S at 3.17 Å.", "No moments survive from a start with parallel spins.", "The band gap is indirect, from the zone-boundary point k = (0.5, 0.5, 0) to the zone-boundary point k = (1, 0, 0). The least direct gap lies at the zone-boundary point k = (1, 0, 0). Here k is in the reciprocal axes of the conventional cell."]}, "run_times": {"relaxation_and_ground_state": ["The learned potential PET-MAD, first guess at the structure, which DFT may not use (70 atoms): 33 s on 4 vCPUs (AMD EPYC).", "r²SCAN+rVV10 single point, 2 runs (70 atoms, 15 k-points, spin-polarised): 31 to 34 s each on 16 vCPUs (Intel Xeon).", "r²SCAN+rVV10 relaxation, 3 runs (70 atoms): from 32 s (15 k-points, 9 steps) to 72 s (15 k-points, 13 steps) on 16 vCPUs (Intel Xeon), summing to 2.5 min.", "r²SCAN+rVV10 single point with band energies, 3 runs (70 atoms, 15 k-points): from 22 s (bands at 14 k-points) to 39 s (bands at 38 k-points) on 16 vCPUs (Intel Xeon), summing to 87 s.", "Together these used 83 vCPU-minutes."]}}